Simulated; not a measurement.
{"formula": "CaMg(CO3)2", "space_group": "R-3", "property": "the elastic constants, and the bulk, shear and Young's moduli, in a hybrid", "method": {"name": "small strains in a hybrid, starting from the crystal as relaxed in r²SCANh", "program": "dft", "run_in": "r²SCANh", "as_run": ["The DFT code strained the relaxed crystal in r²SCANh. Its stresses are corrected for a coarse k-mesh by runs of r²SCAN."], "by_quantity": ["bulk modulus: r²SCANh, Hill's mean"], "in_general": "The crystal is strained slightly along each independent direction, in the hybrid that relaxed it and its own magnetic order. Each cell's atoms are relaxed on a coarse k-mesh, and r²SCAN's change of stress on a fine one corrects for that, except in a magnetic or correlated insulator, or where a strain nearly closes r²SCAN's gap. The moduli are Hill's means at 0 K. The DFT code relaxes the crystal and each strained cell's atoms, and gives the stresses. Our own scripts combine them and fit the constants."}, "notes": ["The DFT code strained the relaxed crystal in r²SCANh. Its stresses are corrected for a coarse k-mesh by runs of r²SCAN."], "structure": {"cell": {"a": 4.798, "c": 15.924}, "sites": [["Ca", "3a", 0, 0, 0], ["Mg", "3b", 0, 0, 0.5], ["C", "6c", 0, 0, 0.2426], ["O", "18f", 0.0344, 0.2824, 0.2437]], "relaxed_in": "r²SCANh", "starting_structure": "a measured one from the Crystallography Open Database"}, "values": {"bulk_modulus_in_GPa": 101, "shear_modulus_in_GPa": 49, "Young's_modulus_in_GPa": 126}, "notes_on_the_results": {"notes": ["Elastic constants in GPa (atoms relaxed under strains of about 1%, x along a and y in the plane of a and b): C₁₁ = 216, C₁₂ = 72.8, C₁₃ = 63.2, C₃₃ = 118, C₄₄ = 43.1, C₁₄ = 21.3, C₁₅ = −14.2.", "A polycrystal, by Hill's mean: bulk modulus 101 GPa, shear modulus 48.6 GPa, Young's modulus 126 GPa, Poisson's ratio 0.29.", "Held at the hybrid's lattice and not its own, and with its atoms relaxed, r²SCAN gives a bulk modulus of 102 GPa and a shear modulus of 48.3 GPa."]}, "run_times": {"this_calculation": ["r²SCAN relaxation in a fixed cell for the elastic constants, 5 runs (10 atoms, 196 k-points): from 5 s (5 steps) to 13 s (6 steps) on 16 vCPUs (AMD EPYC), summing to 52 s.", "r²SCANh relaxation in a fixed cell for the elastic constants, 4 runs (10 atoms, 32 k-points): from 32 s (2 steps) to 48 s (4 steps) on 16 vCPUs (AMD EPYC), summing to 2.7 min.", "r²SCAN single point for the elastic constants, 8 runs (10 atoms): from 2 s (32 k-points) to 7 s (196 k-points) on 4 vCPUs (AMD EPYC), summing to 35 s.", "Together these used 59 vCPU-minutes."]}}